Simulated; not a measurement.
{"formula": "HfSe3", "space_group": "P2_1/m", "property": "refractive index and optical absorption", "method": {"name": "r²SCAN+rVV10 by independent particles, moved to HSE06's gap, without excitons, local fields, phonons or spin–orbit coupling", "program": "dft", "known_error": "In our tests on 54 crystals with direct gaps over 1.2 eV, it missed the refractive index measured below the gap by 3% on average, while Abbe numbers were about a quarter too high, and absorption near the edge was often only half the measured."}, "notes": ["Local fields would lower the index and the absorption most for light polarised perpendicular to its layers. In our tests on four layered semiconductors, that index less the one within the layers was 0.2 to 0.6 too high, so a large birefringence may be half the real one, and a small one many times too small or of the wrong sign.", "Coordinates of k are in the reciprocal axes of the conventional cell.", "The remaining notes are on the crystal's structure and ground state.", "With spin–orbit coupling a gap in r²SCAN+rVV10 is usually too narrow, so it needn't be nearer the real one than the gap without."], "caution": "Some of these results are doubtful; see the notes after them.", "values": {"refractive_index_at_long_wavelengths": 3.09, "electronic_permittivity": 9.55, "refractive_index_at_589_nm": 3.66, "refractive_index_at_589_nm_by_polarisation": {"perpendicular to the ab plane": 3.0, "along b": 3.76, "along a": 4.14}, "birefringence_at_long_wavelengths": 0.755, "birefringence_at_589_nm": 1.144, "abbe_number": null, "onset_of_direct_absorption_at_1_per_μm_eV": 1.58, "onset_above_band_gap_eV": 0.63, "onset_of_direct_absorption_at_10_per_μm_eV": 2.21, "direct_absorption_at_589_nm_per_μm": 6.3, "efficiency_of_an_ideal_solar_cell_0.5_μm_thick_by_direct_absorption_percent": 15.8}, "structure": {"cell": {"a": 5.404, "b": 3.726, "c": 9.463, "beta": 97.66}, "sites": [["Hf", "2e", 0.2139, 0.25, 0.3435], ["Se", "2e", 0.047, 0.25, 0.8259], ["Se", "2e", 0.6118, 0.25, 0.8307], ["Se", "2e", 0.7372, 0.25, 0.4469]], "relaxed_in": "r²SCAN+rVV10", "starting_structure": "a calculated one from the Materials Project"}, "ground_state": {"method": "r²SCAN+rVV10", "program": "dft", "energy_above_hull_meV_per_atom": 0, "magnetic_order": "none"}, "notes_on_the_results": {"notes": ["Every transition is moved up by 0.48 eV, which makes the least direct gap 1.29 eV, as in HSE06. The band gap in HSE06 is 0.95 eV, and without phonons nothing is absorbed between the two.", "The transition across r²SCAN+rVV10's least direct gap, at the zone-boundary point k = (0.5, 0, 0), is forbidden or nearly so: its Kane energy 2|p|²/m is under 0.01 eV. The first transition at that point whose mean Kane energy is 1 eV or more lies 1.28 eV higher.", "Some polarisation reaches 1 per μm at 1.55 eV, and at 1.93 eV all of them do, a spread of 0.38 eV.", "Up to 8 eV, the mean ε₂, smoothed, has peaks of 15 at 4.9 eV and 9.8 at 6.4 eV.", "Light of 589 nm lies above the direct gap, so the index there is the real part of a complex one, which we haven't tested and which can change fast with the wavelength. The mean index rises by 0.0345 from 656 to 486 nm, for an Abbe number of 77.4, which doesn't count, since the crystal absorbs at or near those wavelengths.", "Sunlight (AM1.5G) offers 51.2 mA/cm² above the band gap of 0.95 eV, of which a film 500 nm thick on a mirror, with no reflection at its front, absorbs 26.8. With only the radiative loss of a perfect absorber with that gap, a film's efficiency would be 15.8%. That counts only direct absorption. With so indirect a gap a real film also absorbs with a phonon's help, as silicon does, and could be far more efficient.", "Spin–orbit coupling, which is left out, narrows the least direct gap by 0.07 eV, and may move the onsets by as much.", "The onsets share the error of HSE06's gap. In our tests on 27 semiconductors to which it gave under 1 eV, HSE06 missed the measured gap by 0.2 eV on average.", "The remaining notes are on the crystal's structure and ground state.", "At its size, the gap in r²SCAN+rVV10 is typically 20 to 40% too narrow, by our tests, and can be under half the real one."]}, "run_times": {"this_property": ["HSE06 single point with band energies (8 atoms, 80 k-points, bands at 4 k-points): 1.9 min on 16 vCPUs (Intel Xeon).", "r²SCAN+rVV10 single point with independent-particle optics, 2 runs (8 atoms, 180 k-points): 21 s (1 k-point for the optics, 23 empty bands) and 11 min (46 empty bands) on 4 vCPUs (AMD EPYC).", "Together these used 78 vCPU-minutes."]}}